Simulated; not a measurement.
{"property": "capture of carriers at a defect's level", "host": "monoclinic ZrO₂", "formula": "ZrO2", "space_group": "P2_1/c", "defect": "an interstitial N", "symbol": "N_i", "level": "(+2/+1)", "series": ["Capture at the levels of N_i in monoclinic ZrO₂", "Capture at the (+2/+1) level of N_i in monoclinic ZrO₂, alone and with a neighbouring defect", "Capture at the (+2/+1) level of interstitials in monoclinic ZrO₂", "Capture at the (+2/+1) level of interstitial N, in several hosts"], "method": "Every value is calculated by DFT, and not measured, in our plane-wave PAW DFT code. Each is under its method's name: the screened hybrid HSE06; DD-r²SCAN, which is r²SCAN with a share of 1/ε∞ = 0.206 of unscreened exact exchange; the middle-range hybrid HISS; or plain r²SCAN, whose gap is too narrow. The cell has 144 sites, on r²SCAN's lattice, with one mean-value k-point and smooth cutoffs centred on 510 eV (HSE06 and HISS) and 540 eV (DD-r²SCAN and r²SCAN). Each charge's start came from a search of many sites, shapes and spins in r²SCAN and HSE06. HSE06 relaxed those starts. To find two states that a downhill path joins, one charge's structure is then given the other charge and relaxed. Each method relaxed both states at those spins, and followed each along the line through the minima, with closed shells kept unpolarised. Lower electronic states were searched for at both minima's structures, and not at the other points. The points take a looser SCF tolerance than the default, which moved a test's energy by under 0.2 meV. Where the carrier leaves its orbital on the defect, the difference of the two curves is extended as a straight line. Levels have Kumagai and Oba's correction (Phys. Rev. B 89, 195205), and count from that method's own band edges. The ions beyond the cell are added, as a second vibration that a point charge displaces, to the relaxation energies, Huang–Rhys factors, light, barriers and cross-sections. Cross-sections follow Alkauskas, Yan and Van de Walle (Phys. Rev. B 90, 075202), on each method's anharmonic curves. All take HSE06's electron–phonon coupling with the bands within 26 meV of the edge, uncorrected for the cell's charge, and a point charge's Sommerfeld factor at HSE06's harmonic mean mass. That analysis is by our own code. There is no spin–orbit coupling, dispersion term, vibrational entropy or narrowing of the gap by vibrations.", "lab_check": {"result": "This kind missed most of the marks that were set before it was compared with measurements. Only its levels passed. The figures are HSE06's, mostly for Si, Ge and GaN, and no gate oxide or silicon nitride was checked.", "levels": "Passed in HSE06 and DD-r²SCAN, and missed in the other two. 55 of 57 were found, and missed by 0.13 eV on average (10% of the gap), and by up to 0.67. DD-r²SCAN's missed by 0.13, HISS's by 0.18 and r²SCAN's by 0.28. Differences within a host missed by 0.14 eV, which is 90% of their mean size, though those over 0.2 eV had the right sign in 93% of pairs. The only three in oxides (Ga₂O₃ and ZnO) were all about 0.4 eV too shallow (34 to 71% of their depth). HSE06's gaps of GaN and AlN are 8% too narrow, and the other hybrids' 5 to 16% too wide. Oxides' gaps may be further off.", "relaxation_energies": "Missed. 20 were too large by 0.17 eV on average (53% of the measured mean), as an offset and not a factor, and the other hybrids' were larger still. In GaN about 0.07 eV of that comes from how the measured ones are defined. Changes within a host were good to 28%, and those over 0.1 eV had the right sign in 96% of pairs. Ten phonon energies were 37% too low, largely as they leave out the ions beyond the cell.", "light": "Missed. All 16 energies were too low, by 0.45 eV on average (17%; DD-r²SCAN's missed by 12% and HISS's by 11%) and by up to 1.3 in ZnO, though changes over 0.2 eV within a host all had the right sign. Ten widths in GaN were within 11% on average, but their order was unreliable.", "cross_sections": "Missed badly. 30 of 44 got a value. The 16 that release under three times their relaxation energy were off by a median factor of 10, and by up to 10⁵. The other 14 were off by a median factor of about 6,000, and by up to 10¹⁰ or more, nearly all too low, as were all 7 at attractive centres.", "barriers": "Missed. The cross-sections' own had a value for only 11, which missed by 0.02 eV on average, or as much as their size. Of the 16 classical barriers on the curves, 8 were under 0.1 eV, and the rest were 0.12 to 2.3 eV. So a high barrier or a small cross-section here doesn't show that the real capture is slow."}, "known_error": "A random sample, of 69 levels of 25 defects, was repeated in HSE06 in a cell about twice as large, at one k-point. In gaps over 2 eV the levels moved by 0.3% of the gap on average, the relaxation energies by 1.5% of their mean and the barriers by 5% of theirs. In narrower gaps those were 1.3%, 7% and 27%, the last mostly in a few cases. Cross-sections typically moved under twofold, but at worst by over 10⁵ (in Ge). By the later, fuller set of those repeats, about one in nine distances between the minima, and one in seven Huang–Rhys factors, moved by 10% or more. Searching 26 crossings in all coordinates changed their barriers by about 20% of their mean, and lowered 5 by over 0.1 eV. In a small cell, VASP's HSE06 repeated 172 sums of the two relaxation energies to 0.3% of their mean in the wider gaps, and to 0.5% in the narrower. In one more it ended in another electronic state, and was 55% higher. A barrier that rests on an extended curve is rough. Searching 47 defects again, with three times the random moves, found a state that was over 0.1 eV lower at 5 of their 154 stable charges (3%), all in oxides.", "definitions": "Q is the mass-weighted distance along the straight line from the higher charge's minimum (x = 0) to the lower's (x = 1). A charge's relaxation energy is its energy at the other's structure above its own minimum. Its phonon energy is from the cell's curvature along Q about that minimum, and its Huang–Rhys factor counts the phonons in its relaxation. A barrier on the curves is the least classical energy at which the two states meet, with the carrier at its band's edge. Tunnelling or a crossing off the line can make a real activation energy far lower, and a repulsive centre's field adds to it. Marcus's is (released − λ)²/4λ, for the mean relaxation energy λ, where the two are within twofold. A capture is inverted if it releases more than the final charge's relaxation energy. Light's energies are vertical ones, between the level and that band's edge. They're given where they lie in the gap and both charges keep the carrier on the defect, and don't show that it glows. A width is at half height, for a Gaussian. It takes one vibration along the line for all those in the cell, and so is narrower than they would give wherever soft and stiff ones both take part. A cross-section is for direct capture by many phonons alone, into one final structure, and is the coefficient over √(3kT/m), with the density-of-states mass. It leaves out capture through excited or hydrogen-like states, other vibrations, Auger capture and light, so a real one can be far larger. The carrier is taken to be in its band, though many oxides trap holes by themselves. A host's atom between the sites, with an empty site beside it, has sometimes just swung aside by about 1 Å, with its bonds whole. A small v is a vacancy.", "notes_with_values_in_HSE06_unless_they_name_another_method": ["In this host HSE06 traps a hole with no defect, about 0.18 eV from its band's edge. So a defect binds one only by as much as its level is deeper than that."], "band_gap_eV": {"HSE06": 5.29, "DD-r²SCAN": 6.01, "HISS": 6.14, "r²SCAN": 4.15}, "level_above_valence_band_eV": {"HSE06": 2.14, "DD-r²SCAN": 2.53, "HISS": 2.75, "r²SCAN": 1.31}, "distance_between_the_minima_u½Å": {"HSE06": 3.01, "DD-r²SCAN": 3.0, "HISS": 3.04, "r²SCAN": 2.92}, "longest_move_of_an_atom_Å": {"HSE06": 0.44, "DD-r²SCAN": 0.44, "HISS": 0.44, "r²SCAN": 0.43}, "part_of_each_relaxation_energy_from_ions_beyond_the_cell_eV": 0.27, "states": [{"charge": 2, "net_spin_μB": 1, "structure_in_HSE06": "One N lies between the sites, with 2 O at 1.34 to 1.35 Å and 3 Zr at 2.41 to 2.93 Å.", "relaxation_is_a_rough_one_from_an_extended_curve_in": "r²SCAN", "relaxation_energy_eV": {"HSE06": 1.76, "DD-r²SCAN": 1.85, "HISS": 1.97, "r²SCAN": 1.61}, "phonon_energy_meV": {"HSE06": 35, "DD-r²SCAN": 36, "HISS": 38, "r²SCAN": 34}, "Huang_Rhys_factor": {"HSE06": 45.0, "DD-r²SCAN": 46.0, "HISS": 48.0, "r²SCAN": 43.0}}, {"charge": 1, "net_spin_μB": 0, "structure_in_HSE06": "One N lies between the sites, with 2 O at 1.43 to 1.47 Å and 2 Zr at 2.15 to 2.47 Å.", "relaxation_energy_eV": {"HSE06": 2.04, "DD-r²SCAN": 2.09, "HISS": 2.13, "r²SCAN": 1.94}, "phonon_energy_meV": {"HSE06": 59, "DD-r²SCAN": 59, "HISS": 60, "r²SCAN": 57}, "Huang_Rhys_factor": {"HSE06": 33.0, "DD-r²SCAN": 34.0, "HISS": 34.0, "r²SCAN": 33.0}}], "electron_capture": {"reaction": "N_i(+2) + e⁻ → N_i(+1)", "centre": "attractive", "energy_released_eV": {"HSE06": 3.15, "DD-r²SCAN": 3.48, "HISS": 3.38, "r²SCAN": 2.84}, "barrier_on_the_curves_eV": {"HSE06": "not found, as the level stops moving", "DD-r²SCAN": "not found, as the level stops moving", "HISS": "not found, as the level stops moving", "r²SCAN": "not found, as the level stops moving"}, "Marcus's_barrier_eV": {"HSE06": 0.21, "DD-r²SCAN": 0.29, "HISS": 0.22, "r²SCAN": 0.16}, "emitted_light_eV": {"HSE06": 1.11, "DD-r²SCAN": 1.39, "HISS": 1.25, "r²SCAN": 0.9}, "its_width_at_0_K_eV": {"HSE06": 0.46, "DD-r²SCAN": 0.47, "HISS": 0.45, "r²SCAN": 0.48}, "absorbed_light_that_frees_the_carrier_eV": {"HSE06": 4.92, "DD-r²SCAN": 5.32, "HISS": 5.35}, "no_cross_section": "The curves give none."}, "hole_capture": {"reaction": "N_i(+1) + h⁺ → N_i(+2)", "centre": "repulsive", "energy_released_eV": {"HSE06": 2.14, "DD-r²SCAN": 2.53, "HISS": 2.75, "r²SCAN": 1.31}, "barrier_rests_on_an_extended_curve_in": "HSE06 and r²SCAN", "barrier_on_the_curves_eV": {"HSE06": 0.03, "r²SCAN": 0.02}, "Marcus's_barrier_eV": {"HSE06": 0.01, "DD-r²SCAN": 0.04, "HISS": 0.06, "r²SCAN": 0.03}, "emitted_light_eV": {"HSE06": 0.37, "DD-r²SCAN": 0.69, "HISS": 0.79}, "absorbed_light_that_frees_the_carrier_eV": {"HSE06": 4.18, "DD-r²SCAN": 4.62, "HISS": 4.88, "r²SCAN": 3.25}, "doubts_on_the_cross_section": "With the coupling at N_i(+1) instead, HSE06 gives 2e-18 cm².", "direct_multiphonon_cross_section_at_300_K_cm²": {"HSE06": 2.2e-16, "DD-r²SCAN": 4e-17, "HISS": 2.7e-17, "r²SCAN": 2.3e-16}, "its_range_among_the_hybrids_in_decades": 0.9, "in_HSE06": {"coupling_eV_per_u½Å": 0.065, "coupling_taken_at": "N_i(+2)", "Sommerfeld_factor_at_300_K": 0.0033, "coefficient_at_300_K_cm³_per_s": 1.4e-09, "cross_section_cm²": {"150 K": 3.8e-17, "450 K": 5e-16}, "its_activation_energy_near_300_K_eV": 0.06}}, "agreement_between_methods": {"the_level_lies": {"in the gap's lower half": "HSE06, DD-r²SCAN, HISS and r²SCAN"}, "the_electron's_capture_is": {"inverted": "HSE06, DD-r²SCAN, HISS and r²SCAN"}, "the_hole's_capture_is": {"inverted": "HSE06, DD-r²SCAN and HISS", "not inverted": "r²SCAN"}, "range_of_λ_among_the_hybrids_as_percent_of_its_mean": 7}, "atoms_in_HSE06": {"orbital_that_takes_the_carrier": "By Löwdin's projections at x = 0.5 and one k-point, which can make like atoms differ, it has 52% on N1 (mostly p), 12% on O1 (mostly p), 11% on O2 (mostly p) and 9% on Zr2 (mostly d), and 1% on the half of the atoms that is furthest from the defect.", "bonds_and_near_distances_that_change_most_Å_from_+2_to_+1": ["Zr2–N1 2.610 → 2.149", "Zr5–N1 3.268 → 3.002", "Zr4–N1 2.956 → 3.150", "Zr6–O1 2.461 → 2.318", "Zr3–N1 2.932 → 3.065", "Zr4–O2 2.285 → 2.157"], "columns": "atom | place at x = 0, in Å from the defect's middle | move to x = 1, in Å | moments at x = 0 and 1, in μB | Bader charges likewise", "nearest_atoms": ["N1 | 0.00 0.00 0.00 | 0.41 0.01 0.14 | 0.58 0.00 | 0.21 -0.16", "O1 | 0.32 0.87 -0.97 | -0.11 -0.04 -0.09 | 0.16 0.00 | -0.87 -0.97", "O2 | 0.64 -1.17 -0.24 | 0.00 -0.16 -0.05 | 0.13 0.00 | -0.88 -0.94", "Zr1 | -1.25 0.40 2.02 | 0.06 -0.01 -0.04 | 0.00 0.00 | 2.74 2.73", "O3 | -2.06 -1.15 0.68 | 0.04 0.03 -0.03 | 0.02 0.00 | -1.37 -1.38", "O4 | -0.18 2.08 1.43 | 0.00 0.01 -0.01 | 0.01 0.00 | -1.32 -1.32", "O5 | 0.42 -0.76 2.41 | -0.03 -0.08 0.06 | 0.01 0.00 | -1.32 -1.31", "Zr2 | 2.37 0.00 -1.09 | -0.15 0.05 0.08 | 0.01 0.00 | 2.70 2.65", "O6 | -1.53 -1.16 -1.97 | -0.04 -0.01 -0.02 | 0.00 0.00 | -1.39 -1.38", "Zr3 | -0.94 2.73 -0.49 | 0.02 -0.04 -0.03 | 0.01 0.00 | 2.73 2.73", "Zr4 | -1.01 -2.72 -0.58 | 0.01 0.01 -0.01 | 0.02 0.00 | 2.71 2.72", "Zr5 | 1.64 -2.24 1.71 | -0.01 -0.01 -0.02 | 0.01 0.00 | 2.73 2.73", "Zr6 | -0.45 0.35 -3.25 | 0.00 0.00 0.02 | 0.01 0.00 | 2.73 2.73"]}, "curves_in_HSE06": {"columns": "x | Q in u½Å | the cell's energy in eV above its own minimum, of N_i(+2) | of N_i(+1). Brackets mark a point that the curve leaves out, as one charge's electrons are changing their state there or before it, and a dash one that wasn't obtained.", "points": ["-1.07 | -3.23 | 2.603 | (4.063)", "-0.83 | -2.49 | 1.423 | (3.083)", "-0.59 | -1.78 | 0.648 | 2.496", "-0.34 | -1.03 | 0.189 | 2.158", "0.00 | 0.00 | 0.000 | 1.773", "0.25 | 0.75 | 0.076 | 1.301", "0.50 | 1.51 | 0.309 | 0.713", "0.75 | 2.26 | 0.761 | 0.209", "1.00 | 3.01 | 1.495 | 0.000", "1.21 | 3.65 | (2.327) | 0.182", "1.38 | 4.16 | (2.920) | 0.614", "1.57 | 4.72 | – | 1.408", "1.76 | 5.30 | – | 2.601"]}, "host_crystal": {"primitive_cell_Å": ["5.1534 0.0000 -0.0098", "0.0000 5.2249 0.0000", "-0.8617 0.0000 5.2606"], "supercell_matrix": [[-1, -2, -1], [1, -2, 1], [-2, 1, 1]], "nearest_image_Å": 12.5, "means_over_directions_in_r²SCAN": {"optical_permittivity": 4.86, "static_permittivity": 20.1, "mean_longitudinal_optical_phonon_meV": 87}, "masses_of_one_band_and_valley_in_HSE06": {"electron": {"density_of_states": 3.1, "harmonic_mean": 1.4}, "hole": {"density_of_states": 3.3, "harmonic_mean": 2.6}}}, "notes_on_the_results": {"notes_with_values_in_HSE06_unless_they_name_another_method": ["In HSE06, DD-r²SCAN, HISS and r²SCAN the level stops moving along the line before it reaches the conduction band. An excited state, which an extended curve may follow, or other motions could still take it there, so this doesn't show that electrons are captured slowly."]}, "run_times": ["HSE06 relaxation and search for lower electronic states in our DFT code, 3 runs (145 atoms): 23 to 29 s each on one H100.", "HSE06 in our DFT code: both charges' relaxations, the points of both curves, and the searches for lower electronic states (145 atoms): 185 s on one H100.", "HSE06 relaxation of the perfect supercell, and band edges in the primitive cell, in our DFT code (144 atoms): 16 s on one H200.", "HSE06 electron–phonon couplings with the band edges in our DFT code (145 atoms): 126 s on one H100.", "DD-r²SCAN in our DFT code: both charges' relaxations, the points of both curves, and the searches for lower electronic states (145 atoms): 214 s on one H100.", "DD-r²SCAN relaxation of the perfect supercell, and band edges in the primitive cell, in our DFT code (144 atoms): 24 s on one H200.", "HISS in our DFT code: both charges' relaxations, the points of both curves, and the searches for lower electronic states (145 atoms): 219 s on one H100.", "HISS relaxation of the perfect supercell, and band edges in the primitive cell, in our DFT code (144 atoms): 33 s on one H200.", "r²SCAN in our DFT code: both charges' relaxations, the points of both curves, and the searches for lower electronic states (145 atoms): 839 s on 32 vCPUs (Intel Xeon 6975P-C).", "r²SCAN relaxation of the perfect supercell, and band edges in the primitive cell, in our DFT code (144 atoms): 12 s on 32 vCPUs (AMD EPYC)."]}